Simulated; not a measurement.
{"material": "amorphous SiO₂/largely crystalline HfO₂ with an oxide layer of 50% Dy and 50% Zr, at 10.9×10¹⁴ cations/cm²", "family": "thinner and thicker dipole layers between amorphous silica and largely crystalline hafnia", "design": {"dopant": "Dy", "codopant": "Zr", "share": 50, "cations": 12}, "added_cations_1e14_per_cm2": {"Dy": 5.44, "Zr": 5.44}, "method": "Learned potentials made this structure. NEP89 quenched the two films, and PET-MAD relaxed them, and then, with every mass set to 25 u, melted the middle of the stack at 5000 K, held it at 3200 K for 4.5 ps, cooled it to 1400 K in 9 ps and then to 100 K, and relaxed it. r²SCAN in our DFT code at 500 eV (PAW, Γ point, dipole correction) then relaxed it for up to 12 steps, towards 0.12 eV/Å. Atoms tagged 0 stayed where the potentials put them, and those tagged 2 moved as one body. The undoped stacks' and crystalline oxides' values were calculated beforehand in our DFT code, with the same PAW files. A threshold shift is the vacuum step of a blank, which is the same stack with a layer of HfO₂, less this stack's. The learned potential is poor for open 4f shells, so it melted Y in place of Dy, and only the DFT relaxation tells the two apart. There Dy is trivalent, with its 4f electrons held in the core, so their levels are left out of the gap. The blank's layer has as many cations as this one. What HSE06 adds to the blank is taken from a blank with eight. No cell was tested for whether bonds still join the silica to the hafnia.", "check_against_measurements": "At this dose the method failed its check. With La, Al and Y, mean shifts from the blank were 0.37 V off, where predicting no shift gives 0.29, though the three came out in the measured order. From the stack with no layer, which wasn't the check's zero, they were 0.20 V off. The measured values were interpolated or scaled from other doses, and the other elements and quantities are unchecked at this one. Measured with Dy alone, in other stacks: about −0.25 V from a 1 nm cap, of which an unknown share reached the interface (Van Elshocht et al., Journal of Vacuum Science and Technology B 27, 209, 2009). No measured shift was compared for Zr.", "limits": "There is no silicon channel, gate metal or fixed charge, and the layer was put at the interface by hand. The potentials have no explicit long-range electrostatics. PET-MAD's energies favour large dipoles more than r²SCAN's do, so it probably exaggerates differences between layers. The slab's free faces can set its gap. The melt's height is fixed by an assumed volume for each oxide, which the added thickness mostly repeats.", "note": "This is one small glass. Its step scatters from glass to glass by 0.6 to 1.2 V, depending on the layer, so only the mean of many is a prediction. A state's shares are as our DFT code divides it among the atoms, and another division would give other shares.", "caution": "Some of these results are doubtful; see the notes after them.", "zero_of_the_shifts": "The blank only adds HfO₂ to HfO₂, which should shift nothing, yet its vacuum step lies 0.41 ± 0.05 V from that of the stack with no layer, for an unknown cause. So the zero of these shifts is unsure by about that much, and those from the blank were mostly more negative than the measured ones. This layer's mean shift is negative from the blank and positive from the stack with no layer, so the calculation doesn't show which way it moves a threshold.", "threshold_shift_of_all_cells_V": {"mean": -0.297, "standard_error": 0.068, "cells": 128, "mean_from_the_stack_with_no_layer": 0.113}, "r2SCAN": {"vacuum_step_hafnia_less_silica_eV": -0.441, "slab_gap_eV": 4.187, "highest_filled_state_shares": {"O": 0.94, "Si": 0.0, "Hf": 0.04, "Dy": 0.02, "Zr": 0.0}, "lowest_empty_state_shares": {"O": 0.41, "Si": 0.01, "Hf": 0.14, "Dy": 0.09, "Zr": 0.36}, "threshold_shift_V": -1.276, "largest_force_left_eV_per_angstrom": 0.063, "dopants": {"Dy": {"effective_coordination_number": 6.22, "oxygen_bond_angstrom": 2.308, "share_of_its_oxygens_on_Si": 0.33, "share_of_its_oxygens_on_Hf": 0.69}, "Zr": {"effective_coordination_number": 5.34, "oxygen_bond_angstrom": 2.077, "share_of_its_oxygens_on_Si": 0.44, "share_of_its_oxygens_on_Hf": 0.37}}, "Si_O_Si_bridges": 41, "oxygens_on_one_Si": 14, "O_O_bonds": 0}, "structure_from_the_learned_potentials": {"cell_angstrom": [10.5, 10.5, 30.0], "elements": "O O Si O O O O O O Si Si Si Si O O Si O Si O O O Si Si O O Si O O Si O O O O Si O Si Si O O Si O O O O O O O O Si O O O Si O O O O Si Si Si Si O Si Si O O O O O Si O O Hf O O Hf O Hf Hf O O O Hf Hf O O Hf O Hf O Hf O O O Hf O Hf O O O O O Hf O O O O O O O O O O O O O O O O Hf O O Hf Hf O O O Hf O O Hf Hf O O O Hf O O Hf Hf O Hf Hf Hf Dy O O O Dy O O O Dy Dy Dy O O Zr O O O O Zr O Zr Zr O O Zr Zr O O O Dy O O O", "tags": "110010010100100011101110111010101001111001101001011001010110000100111010212121212121211122222212111112212222111211112111111211222211222212212122111111111111111111111111111111111", "positions_angstrom": [[4.202, 5.413, 12.227], [4.469, 8.603, 10.08], [0.344, 5.976, 6.387], [9.718, 9.804, 5.575], [3.243, 4.474, 9.824], [4.152, 6.838, 8.074], [7.251, 0.693, 5.46], [10.018, 4.672, 10.707], [0.529, 8.757, 7.694], [5.318, 9.713, 10.91], [0.458, 9.596, 9.066], [3.5, 6.407, 6.647], [7.877, 5.338, 13.635], [6.832, 5.11, 6.937], [0.654, 3.058, 8.118], [5.507, 4.121, 6.805], [6.608, 10.265, 9.996], [9.588, 8.307, 11.316], [7.838, 5.389, 9.358], [6.113, 8.684, 8.079], [6.144, 1.426, 12.813], [4.107, 3.166, 9.405], [8.586, 5.437, 10.787], [4.323, 5.068, 6.19], [0.531, 7.812, 11.943], [2.678, 9.265, 14.075], [7.789, 4.01, 14.592], [5.189, 3.599, 8.313], [1.342, 2.025, 9.122], [5.562, 2.706, 5.933], [7.769, 4.873, 12.072], [8.28, 10.356, 7.663], [0.963, 2.432, 10.64], [6.818, 10.139, 8.346], [4.544, 0.043, 5.543], [4.804, 1.836, 11.965], [3.007, 5.313, 11.167], [4.304, 0.406, 11.332], [9.677, 9.128, 9.914], [5.759, 1.071, 6.097], [3.595, 9.379, 7.694], [2.661, 6.428, 14.022], [6.756, 6.467, 14.0], [9.48, 6.137, 7.316], [2.97, 2.061, 8.958], [8.721, 3.647, 7.667], [3.735, 7.748, 5.685], [1.715, 9.215, 10.072], [0.486, 8.895, 6.06], [1.806, 4.526, 12.024], [8.714, 7.012, 11.056], [1.92, 6.02, 6.864], [4.563, 8.34, 8.498], [8.421, 5.519, 18.67], [1.916, 9.595, 5.615], [5.041, 2.712, 10.633], [0.292, 7.362, 5.49], [1.98, 8.166, 11.27], [2.321, 1.255, 15.292], [8.717, 0.44, 6.191], [3.476, 9.358, 6.065], [0.119, 4.393, 5.908], [10.071, 3.192, 6.902], [0.451, 3.653, 11.576], [9.642, 1.796, 6.19], [0.574, 0.648, 8.69], [1.301, 8.691, 14.745], [2.911, 8.682, 12.517], [8.975, 9.262, 12.392], [8.234, 5.179, 7.804], [5.89, 8.97, 12.219], [5.866, 0.78, 7.693], [6.285, 6.163, 23.014], [6.211, 0.694, 20.848], [4.536, 7.276, 22.723], [8.026, 4.315, 20.416], [6.284, 4.79, 24.486], [4.766, 4.769, 17.035], [1.038, 3.499, 24.114], [6.159, 3.384, 20.539], [2.787, 4.79, 24.485], [5.6, 0.551, 16.171], [8.036, 8.749, 24.11], [4.411, 9.484, 16.963], [1.039, 10.004, 22.527], [1.282, 0.503, 18.72], [7.867, 9.929, 20.378], [9.752, 0.184, 20.825], [2.785, 6.163, 23.011], [2.785, 10.04, 24.486], [9.786, 0.916, 23.01], [9.786, 4.792, 24.486], [2.786, 2.349, 24.54], [6.286, 7.599, 24.539], [1.064, 4.422, 20.438], [1.037, 4.754, 22.53], [2.716, 1.929, 19.145], [9.843, 3.516, 20.68], [1.06, 4.598, 14.831], [2.685, 8.231, 17.294], [2.766, 3.303, 20.696], [8.034, 4.754, 22.531], [8.036, 3.499, 24.113], [9.915, 6.105, 20.855], [9.786, 2.351, 24.538], [2.785, 7.598, 24.536], [4.536, 2.027, 22.723], [9.786, 7.602, 24.538], [8.628, 1.116, 13.857], [7.481, 0.208, 18.546], [8.44, 8.24, 19.377], [8.034, 10.004, 22.526], [7.234, 9.322, 14.74], [6.259, 8.689, 20.664], [1.163, 5.817, 18.822], [0.741, 8.41, 19.095], [8.035, 7.278, 22.722], [2.803, 5.912, 20.846], [4.556, 8.457, 18.837], [2.797, 7.32, 19.115], [2.767, 0.711, 20.866], [2.789, 8.671, 20.605], [7.593, 10.473, 16.553], [6.286, 0.913, 23.013], [3.987, 2.703, 13.042], [2.894, 5.13, 16.5], [9.785, 10.042, 24.479], [1.037, 8.749, 24.11], [4.536, 10.001, 22.529], [1.037, 2.03, 22.723], [9.851, 6.912, 19.081], [1.104, 9.96, 20.404], [4.537, 4.752, 22.528], [6.287, 2.349, 24.539], [6.286, 10.04, 24.485], [4.536, 8.747, 24.112], [4.297, 0.489, 18.727], [8.036, 2.03, 22.722], [2.786, 0.913, 23.014], [4.501, 4.561, 20.423], [1.036, 7.279, 22.721], [4.571, 9.781, 20.439], [9.785, 6.164, 23.014], [4.537, 3.498, 24.112], [4.806, 7.215, 13.387], [9.174, 9.167, 16.571], [4.224, 3.334, 18.62], [2.525, 6.775, 10.69], [0.865, 9.479, 16.979], [0.724, 1.478, 15.432], [9.237, 6.217, 14.026], [6.331, 5.85, 20.794], [6.08, 1.932, 18.881], [5.658, 2.437, 14.847], [7.826, 7.488, 15.754], [0.096, 6.609, 16.531], [4.036, 8.792, 14.866], [7.473, 10.272, 13.088], [9.791, 3.826, 16.462], [6.335, 8.584, 17.01], [4.437, 5.905, 18.777], [6.606, 5.771, 16.93], [9.623, 2.552, 14.73], [4.868, 4.618, 14.932], [1.048, 4.665, 17.032], [3.05, 4.385, 14.127], [2.739, 0.221, 16.469], [2.615, 0.382, 13.923], [0.704, 6.628, 14.58], [7.915, 3.996, 17.08], [7.965, 3.046, 18.793], [6.016, 3.192, 16.888], [1.334, 3.298, 18.531], [6.405, 7.216, 19.009], [3.184, 2.603, 15.433], [10.243, 3.145, 12.889], [8.131, 1.884, 16.212]]}, "structure_after_r2SCAN": {"cell_angstrom": [10.5, 10.5, 30.0], "elements": "O O Si O O O O O O Si Si Si Si O O Si O Si O O O Si Si O O Si O O Si O O O O Si O Si Si O O Si O O O O O O O O Si O O O Si O O O O Si Si Si Si O Si Si O O O O O Si O O Hf O O Hf O Hf Hf O O O Hf Hf O O Hf O Hf O Hf O O O Hf O Hf O O O O O Hf O O O O O O O O O O O O O O O O Hf O O Hf Hf O O O Hf O O Hf Hf O O O Hf O O Hf Hf O Hf Hf Hf Dy O O O Dy O O O Dy Dy Dy O O Zr O O O O Zr O Zr Zr O O Zr Zr O O O Dy O O O", "tags": "110010010100100011101110111010101001111001101001011001010110000100111010212121212121211122222212111112212222111211112111111211222211222212212122111111111111111111111111111111111", "positions_angstrom": [[4.144, 5.513, 12.256], [4.459, 8.633, 10.077], [0.344, 5.976, 6.387], [9.718, 9.804, 5.575], [3.261, 4.542, 9.838], [4.152, 6.838, 8.074], [7.251, 0.693, 5.46], [9.967, 4.725, 10.74], [0.529, 8.757, 7.694], [5.29, 9.76, 10.911], [0.458, 9.596, 9.066], [3.5, 6.407, 6.647], [7.791, 5.47, 13.642], [6.832, 5.11, 6.937], [0.654, 3.058, 8.118], [5.507, 4.121, 6.805], [6.585, 10.288, 9.987], [9.507, 8.374, 11.312], [7.822, 5.395, 9.351], [6.113, 8.684, 8.079], [6.096, 1.515, 12.873], [4.103, 3.213, 9.43], [8.536, 5.491, 10.798], [4.323, 5.068, 6.19], [0.446, 7.892, 11.963], [2.574, 9.379, 14.092], [7.703, 4.146, 14.603], [5.189, 3.599, 8.313], [1.32, 2.037, 9.148], [5.562, 2.706, 5.933], [7.691, 4.973, 12.083], [8.28, 10.356, 7.663], [0.894, 2.467, 10.649], [6.818, 10.139, 8.346], [4.544, 0.043, 5.543], [4.767, 1.906, 11.998], [2.971, 5.368, 11.182], [4.295, 0.472, 11.338], [9.66, 9.153, 9.896], [5.759, 1.071, 6.097], [3.595, 9.379, 7.694], [2.556, 6.53, 14.013], [6.678, 6.593, 14.028], [9.48, 6.137, 7.316], [2.952, 2.107, 9.01], [8.721, 3.647, 7.667], [3.735, 7.748, 5.685], [1.7, 9.24, 10.079], [0.486, 8.895, 6.06], [1.773, 4.556, 12.019], [8.654, 7.07, 11.027], [1.92, 6.02, 6.864], [4.563, 8.34, 8.498], [8.274, 5.731, 18.67], [1.916, 9.595, 5.615], [5.034, 2.774, 10.661], [0.292, 7.362, 5.49], [1.908, 8.214, 11.307], [2.207, 1.378, 15.305], [8.717, 0.44, 6.191], [3.476, 9.358, 6.065], [0.119, 4.393, 5.908], [10.071, 3.192, 6.902], [0.403, 3.695, 11.594], [9.642, 1.796, 6.19], [0.574, 0.648, 8.69], [1.196, 8.815, 14.762], [2.827, 8.775, 12.54], [8.862, 9.343, 12.353], [8.234, 5.179, 7.804], [5.835, 9.042, 12.246], [5.866, 0.78, 7.693], [6.124, 6.386, 23.046], [6.058, 0.908, 20.874], [4.375, 7.5, 22.755], [7.876, 4.542, 20.444], [6.123, 5.013, 24.518], [4.63, 4.937, 17.067], [0.877, 3.723, 24.146], [6.008, 3.598, 20.574], [2.626, 5.014, 24.517], [5.477, 0.69, 16.184], [7.876, 8.973, 24.142], [4.287, 9.643, 17.002], [0.878, 10.228, 22.559], [1.164, 0.683, 18.727], [7.718, 10.139, 20.417], [9.599, 0.396, 20.85], [2.624, 6.386, 23.044], [2.625, 10.263, 24.518], [9.625, 1.14, 23.042], [9.625, 5.016, 24.519], [2.626, 2.573, 24.573], [6.126, 7.823, 24.571], [0.907, 4.63, 20.476], [0.877, 4.977, 22.562], [2.571, 2.13, 19.185], [9.684, 3.734, 20.716], [0.935, 4.729, 14.856], [2.549, 8.384, 17.322], [2.614, 3.519, 20.743], [7.874, 4.978, 22.563], [7.876, 3.722, 24.146], [9.748, 6.318, 20.881], [9.625, 2.575, 24.57], [2.624, 7.822, 24.568], [4.375, 2.251, 22.756], [9.625, 7.826, 24.57], [8.61, 1.157, 13.935], [7.333, 0.406, 18.572], [8.294, 8.44, 19.452], [7.874, 10.227, 22.558], [7.14, 9.42, 14.786], [6.103, 8.901, 20.704], [1.003, 6.012, 18.846], [0.596, 8.606, 19.122], [7.875, 7.502, 22.754], [2.647, 6.133, 20.872], [4.408, 8.648, 18.884], [2.647, 7.517, 19.168], [2.6, 0.93, 20.896], [2.634, 8.889, 20.635], [7.471, 10.621, 16.597], [6.125, 1.137, 23.045], [3.932, 2.788, 13.051], [2.753, 5.269, 16.525], [9.624, 10.266, 24.512], [0.876, 8.973, 24.142], [4.375, 10.224, 22.561], [0.877, 2.254, 22.755], [9.692, 7.116, 19.109], [0.948, 10.172, 20.424], [4.376, 4.975, 22.56], [6.126, 2.573, 24.572], [6.126, 10.264, 24.517], [4.376, 8.97, 24.144], [4.151, 0.686, 18.752], [7.875, 2.254, 22.754], [2.625, 1.137, 23.046], [4.348, 4.763, 20.46], [0.875, 7.503, 22.753], [4.417, 9.99, 20.477], [9.624, 6.388, 23.046], [4.376, 3.722, 24.144], [4.72, 7.316, 13.43], [9.045, 9.31, 16.646], [4.078, 3.52, 18.664], [2.446, 6.822, 10.72], [0.749, 9.644, 17.007], [0.613, 1.597, 15.491], [9.151, 6.342, 14.001], [6.178, 6.062, 20.829], [5.935, 2.131, 18.928], [5.55, 2.566, 14.888], [7.725, 7.616, 15.826], [-0.053, 6.768, 16.516], [3.93, 8.911, 14.887], [7.411, 10.365, 13.14], [9.667, 3.956, 16.514], [6.219, 8.746, 17.059], [4.293, 6.096, 18.803], [6.454, 5.94, 16.943], [9.521, 2.676, 14.768], [4.744, 4.76, 14.96], [0.903, 4.839, 17.063], [2.94, 4.5, 14.146], [2.634, 0.352, 16.48], [2.491, 0.497, 13.938], [0.593, 6.758, 14.583], [7.78, 4.155, 17.106], [7.822, 3.251, 18.831], [5.873, 3.359, 16.928], [1.188, 3.491, 18.575], [6.256, 7.422, 19.058], [3.079, 2.722, 15.432], [10.2, 3.203, 12.918], [7.963, 2.054, 16.212]]}, "notes_on_the_results": {"known_limit": "Where our DFT code holds a lanthanide's 4f shell in the core, it uses pslibrary's PAW files with an added f projector. That projector was set by agreement with VASP, so a repeat in VASP isn't wholly independent. "}, "run_times": ["melt and quench of 2 cells with the learned potential PET-MAD, 64 runs (177 atoms): 2,281 to 5,021 s each on 4 vCPUs (AMD EPYC, Intel Xeon).", "r²SCAN relaxation in our DFT code, 128 runs (177 atoms): 111 to 1,542 s each on 16 vCPUs (AMD EPYC, Intel Xeon).", "HSE06 single point in our DFT code, 4 runs (177 atoms): 526 to 774 s each on 16 vCPUs (AMD EPYC)."]}